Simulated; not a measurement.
{"formula": "CoAs3", "space_group": "Im-3", "property": "the elastic constants, and the bulk, shear and Young's moduli, in HSE06+D3", "method": {"name": "small strains in HSE06, starting from the crystal as relaxed in HSE06+D3", "program": "dft", "run_in": "HSE06+D3", "as_run": ["The DFT code strained the relaxed crystal in HSE06+D3. Its stresses aren't corrected for its coarse k-mesh, since r²SCAN may not hold this insulator's state."], "in_general": "The crystal is relaxed in HSE06, with D3 dispersion if its ground state is in HSE06+D3 or has layers, chains or molecules, and strained slightly along each independent direction, in its magnetic order. Each cell's atoms are relaxed on a coarse k-mesh, and r²SCAN's change of stress on a fine one corrects for that, except in magnetic, correlated or nearly gapless insulators. The moduli are Hill's means at 0 K. The DFT code relaxes the crystal and each strained cell's atoms, and gives the stresses. Our own scripts combine them and fit the constants."}, "notes": ["The DFT code strained the relaxed crystal in HSE06+D3. Its stresses aren't corrected for its coarse k-mesh, since r²SCAN may not hold this insulator's state."], "values": {"bulk_modulus_in_HSE06+D3_in_GPa": 140, "shear_modulus_in_HSE06+D3_in_GPa": 109, "Young's_modulus_in_HSE06+D3_in_GPa": 260}, "structure": {"cell": {"a": 8.057}, "sites": [["Co", "8c", 0.25, 0.25, 0.25], ["As", "24g", 0, 0.1505, 0.3425]], "relaxed_in": "HSE06+D3", "starting_structure": "a measured one from the Crystallography Open Database"}, "notes_on_the_results": {"notes": ["Elastic constants in GPa (atoms relaxed under strains of about 1%): C₁₁ = 308, C₁₂ = 56.4, C₄₄ = 99.0.", "A polycrystal, by Hill's mean: bulk modulus 140 GPa, shear modulus 109 GPa, Young's modulus 260 GPa, Poisson's ratio 0.19."]}, "run_times": {"this_calculation": ["HSE06+D3 relaxation in a fixed cell for the elastic constants, 3 runs (16 atoms, 32 k-points): from 84 s (2 steps) to 6.3 min (5 steps) on 16 vCPUs (AMD EPYC), summing to 14 min."]}}